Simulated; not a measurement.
{"formula": "C12H21NO3S", "space_group": "P2_1", "property": "band gap under pressure", "method": {"name": "r²SCAN+rVV10, from cells of slightly less and more volume with the shape and atoms relaxed, at 0 K", "program": "dft", "known_error": "In our tests of r²SCAN on nine mostly stiff crystals without moments, the gap's dE/d ln V was on average 1.0 eV from the measured one and its dE/dP 7 meV per GPa, though a soft crystal's error per GPa can be many times that."}, "notes": ["The remaining notes are on the crystal's structure and ground state.", "In a crystal of molecules, the gap in r²SCAN+rVV10 was typically 35 to 45% narrower than by G₀W₀ in our tests."], "caution": "Some of these results are doubtful; see the notes after them.", "structure": {"cell": {"a": 6.237, "b": 8.103, "c": 12.941, "beta": 93.44}, "sites": [["C", "2a", 0.015, -0.0032, 0.2519], ["C", "2a", 0.056, 0.9347, 0.1409], ["C", "2a", 0.0419, 0.3767, 0.4792], ["C", "2a", 0.0767, 0.0622, 0.0533], ["C", "2a", 0.1525, 0.3325, 0.8553], ["C", "2a", 0.1151, 0.5352, 0.3172], ["C", "2a", 0.2195, 0.4406, 0.7643], ["C", "2a", 0.2042, 0.4156, 0.3994], ["C", "2a", 0.2734, 0.8594, 0.1162], ["C", "2a", 0.3053, 1, 0.0352], ["C", "2a", 0.3395, 0.934, 0.9296], ["C", "2a", 0.4126, 0.4813, 0.452], ["H", "2a", -0.0318, 0.252, 0.2357], ["H", "2a", -0.044, 0.4991, 0.2856], ["H", "2a", 0.035, 0.5372, 0.0131], ["H", "2a", 0.0084, 0.4891, 0.5221], ["H", "2a", 0.0662, 0.192, 0.0745], ["H", "2a", 0.1082, 0.8302, 0.5575], ["H", "2a", 0.1061, 0.92, 0.3087], ["H", "2a", 0.1061, 0.2851, 0.5349], ["H", "2a", 0.1189, 0.2051, 0.8323], ["H", "2a", 0.1018, 0.6569, 0.3527], ["H", "2a", 0.2578, 0.3334, 0.9256], ["H", "2a", 0.2216, 0.5471, 0.2536], ["H", "2a", 0.2606, 0.7365, 0.0817], ["H", "2a", 0.2916, 0.3813, 0.6988], ["H", "2a", 0.3207, 0.5444, 0.79], ["H", "2a", 0.3948, 0.8564, 0.1804], ["H", "2a", 0.4343, 0.0849, 0.0597], ["H", "2a", 0.3769, 0.5933, 0.4946], ["H", "2a", 0.4454, 0.3688, 0.1608], ["H", "2a", 0.485, 0.3932, 0.5078], ["H", "2a", 0.47, 1.0106, 0.6046], ["O", "2a", 0.1935, 0.8846, 0.8703], ["O", "2a", 0.4451, 0.2644, 0.2643], ["O", "2a", 0.4556, 0.4268, 0.0923], ["N", "2a", 0.0466, 0.1675, 0.283], ["S", "2a", 0.2802, 0.2178, 0.3396]], "relaxed_in": "r²SCAN+rVV10", "starting_structure": "a measured one from the Crystallography Open Database"}, "values": {"gap_slope_with_pressure_meV_per_GPa": null, "gap_slope_with_log_volume_eV": null, "least_direct_gap_slope_with_log_volume_eV": null, "hydrostatic_bulk_modulus_GPa": null}, "ground_state": {"method": "r²SCAN+rVV10", "program": "dft", "energy_above_hull_meV_per_atom": 168, "band_gap_eV": 5.07, "magnetic_order": "none"}, "notes_on_the_results": {"notes": ["Under pressure the structure rearranges, with atoms moving by up to 0.12 Å, so the numbers that follow may be far off, and don't count as results. With 2% less and more volume (steps of 0.02 in ln V), and the shape and atoms relaxed, the pressure changes by +0.20 and −0.16 GPa, which is a bulk modulus of 8.8 GPa. Each 1% of volume changes a by 0.64%, b by 0.32% and c by 0.02%, and the angles too. The r²SCAN+rVV10 gap changes by −13 meV when squeezed and by −14 meV when stretched. Those make no single slope, as the bottom of the conduction bands moves to another k-point when squeezed. The squeezed side alone gives a dE/d ln V of 0.65 eV and the stretched side −0.70, and neither counts as a result. The least direct gap changes by +8 meV when squeezed and by −14 meV when stretched, so its dE/d ln V is −0.56 eV and its dE/dP is 63.6 meV per GPa.", "Its elastic constants didn't settle whether the structure is mechanically stable, and these results are for it with its symmetry kept.", "The remaining notes are on the crystal's structure and ground state.", "Its volume ends 7% smaller than in the measured structure from which it began. The calculation leaves out thermal and zero-point expansion."]}, "run_times": {"this_property": ["r²SCAN+rVV10 relaxation in a fixed cell, 9 runs (76 atoms, 72 k-points): from 73 s (2 steps) to 5.9 min (12 steps) on 16 vCPUs (Intel Xeon), summing to 29 min.", "r²SCAN+rVV10 single point with band energies, 3 runs (76 atoms): from 25 s to 41 s (both of those: 18 k-points, bands at 36 k-points) on 16 vCPUs (Intel Xeon), summing to 1.7 min.", "Together these used 8.1 vCPU-hours."]}}